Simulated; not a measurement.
{"film": "hydrogenated amorphous silicon carbonitride (SiCN:H) with 39% H", "guest": "Zn", "method": "Plane-wave PAW DFT in our DFT code, at Γ, in fixed periodic cells with one added atom of the guest. Many starts were proposed by a learned potential, and r²SCAN found every structure here, with a cutoff of 330 eV, coarse grids and a held total spin. Energies are single points at those structures, with a free spin and the program's search for lower electronic states, in r²SCAN, r²SCAN+rVV10 and PBEsol at 570 eV, and in HSE06 and DD-PBE0 at 510 eV. (The cutoffs are smooth, and the program's warnings quote their upper ends, 10% higher.) Another method may prefer another site, spin or path than r²SCAN's. DD-PBE0 is PBE0 with 1/ε∞ of exact exchange, here 0.3. A full shell with a wide gap was tested for a magnetic state only in r²SCAN. There is no spin–orbit coupling, and no thermal or zero-point term. A cell's highest filled and lowest empty Kohn–Sham levels are given where they lie at the guest, shifted for its images, which can put them outside the gap.", "cells": "The film is modelled by 5 periodic cells, with no surface, which were chosen from 12 for a low energy and a wide gap. Each was built from chosen groups, with no dangling bond, by Wooten, Winer and Weaire's bond switching on our own rough springs, at a chosen 1.9 g/cm³, so its chemistry is assumed, and a deposited film has more defects. The learned potential PET-MAD-S 1.6 then relaxed each, with or without a brief anneal, and kept whichever of 50 or more local disturbances lowered it, and r²SCAN+rVV10 relaxed it to zero stress. This record uses 4 of them.", "check_against_measurements": "We found no measured energy of solution or charge level to check these against. Ten ions' bonds in silica, two silicate glasses and As₂Se₃ were a mean of 3.7% from those in X-ray absorption, and mostly too long, which missed our mark of 3%. The measured ions have compensating charges nearby, which these lack, and six are in a glass of another composition.", "known_errors": "Cells scatter by a median 0.14 eV, and in 10 trials another seed's first search moved the stablest energy by a mean of 0.15 eV (each about 6% of a typical one), and at worst by 0.65 eV. In cells four times as large, 9 energies at charge +1 moved by a mean of 0.02 eV (about 1%), 16 at +2 by 0.10 eV (2%), and 10 at higher charges by 0.25 eV (5%), and at worst by 0.53 eV. About a tenth of charged sites have a potential that is centred away from the guest, and can be further off. VASP's r²SCAN, at the same structures, differed from 21 energies of solution by a mean of 0.04 eV (1.5%). A search twice as hard found a site over 0.1 eV lower for 16 of 81 charges, and ended that much higher for 3. Real films have rarer and deeper sites, and other defects, than a few small cells do, and their density may differ.", "film_alone": {"atoms_in_a_cell": {"Si": 36, "N": 22, "C": 28, "H": 54}, "density_g_per_cm3": 1.89, "r²SCAN_permittivity_at_Γ_as_a_median_of_three_cells": {"static": 4.92, "optical": 3.31}, "gap_at_Γ_eV": {"r²SCAN": 4.04, "r²SCAN+rVV10": 3.95, "PBEsol": 3.52, "HSE06": 4.76, "DD-PBE0": 5.89}}, "definitions": "An energy of solution is that of moving one atom from its own crystal (hcp Zn, relaxed in each semilocal method on a dense mesh), or from the vacuum, to the lowest site found in a cell. Any electrons go to or from the middle of that method's gap. A real contact sets another Fermi level, and each eV higher adds the charge × 1 eV, so a negative energy needn't mean that the metal dissolves. A charge is the whole cell's, and needn't be the guest's oxidation state. Its images are corrected by Kumagai and Oba's scheme. Charges from 0 to +2 were tried. A learned potential relaxed over 100 starts in a cell, in its voids and its bonds, and at each charge r²SCAN relaxed the lowest few and some others. The guest replaces no atom, so a slow reaction with the film could end lower. A charge has values only if r²SCAN leaves no loose electron, hole or spin in the film in at least half of the cells, though the film's own bonds may take up or give a pair of electrons. A level under 0 or over the gap lies in a band. Two of the film's atoms count as bonded up to 0.33 Å over their covalent radii's sum, unless both are Si, Ge, B or P and they share two or more N, O or C neighbours. A bond is listed as broken or made only if their distance also changes by over 0.5 Å, and a metal's contacts with metals, Si or Ge aren't listed.", "stablest_charge_at_mid-gap": {"r²SCAN": "0", "r²SCAN+rVV10": "0", "PBEsol": "0", "HSE06": "0", "DD-PBE0": "0"}, "its_mean_energy_of_solution_eV": {"from_its_crystal": {"r²SCAN": 0.72, "r²SCAN+rVV10": 0.67, "PBEsol": 0.88}, "from_the_free_atom": {"r²SCAN": -0.76, "r²SCAN+rVV10": -1.01, "PBEsol": -0.7, "HSE06": -0.36, "DD-PBE0": -0.41}}, "mean_charge_levels_over_the_valence_edge_eV": {"r²SCAN": {"+2/0": 0.76}, "r²SCAN+rVV10": {"+2/0": 0.76}, "PBEsol": {"+2/0": 0.73}, "HSE06": {"+2/0": 1.35}, "DD-PBE0": {"+2/0": 1.95}}, "methods_agree_on": {"the_stablest_charge": true, "the_sign_from_its_crystal": true, "the_sign_from_the_free_atom": true}, "by_charge": {"0": {"mean_from_its_crystal_eV": {"r²SCAN": 0.72, "r²SCAN+rVV10": 0.67, "PBEsol": 0.88}, "mean_from_the_free_atom_eV": {"r²SCAN": -0.76, "r²SCAN+rVV10": -1.01, "PBEsol": -0.7, "HSE06": -0.36, "DD-PBE0": -0.41}, "r²SCAN_lowest_sites": {"cell 1": {"from_its_crystal_eV": 0.84, "film's_bonds_changed": {"broken": {"N–H": 1}}, "neighbours_Å": "H 1.51, N 1.94, N 2.26, N 2.39", "guest's_Bader_charge_e": 0.94, "cell's_moment_μB": 0, "atoms_within_3.6_Å_of_the_guest_xyz": "H -0.97 1.09 0.36; N 1.64 -1.01 0.22; N -1.41 -1.75 -0.25; N 0.89 -0.11 -2.22; H -1.99 -1.64 0.59; Si 1.70 -1.52 -1.39; H -2.05 0.04 1.96; H -1.55 2.66 -0.64; H 0.53 2.77 1.41; Si 1.87 -2.16 1.45; H -1.77 1.04 -2.46; Si -0.48 -3.25 -0.06; Si -2.45 -1.79 -1.68; Si -0.31 -0.52 -3.47; H 1.44 3.09 -1.14"}, "cell 2": {"from_its_crystal_eV": 0.83, "film's_bonds_changed": {"broken": {"N–H": 1}}, "neighbours_Å": "H 1.52, N 1.88, N 2.18", "guest's_Bader_charge_e": 0.95, "cell's_moment_μB": 0, "atoms_within_3.6_Å_of_the_guest_xyz": "H -0.20 -1.05 -1.09; N 0.21 1.86 0.06; N 0.14 -0.55 2.10; H -2.24 0.79 0.10; H -0.78 -0.88 2.36; H 2.46 -1.00 0.11; H -0.02 -2.75 0.13; H -2.44 -0.67 1.09; C -2.74 0.37 0.97; Si 1.21 -1.94 2.03; Si -0.49 2.86 -1.09; H 2.74 1.09 -0.99; C 2.67 -1.20 1.17; Si 1.20 2.75 1.15; C 0.00 -3.01 1.18; H -0.96 -2.69 1.60; Si 0.52 0.79 3.16; N 1.85 1.55 2.27"}, "cell 3": {"from_its_crystal_eV": 0.97, "film's_bonds_changed": {"broken": {"N–H": 1}}, "neighbours_Å": "H 1.49, N 1.85", "guest's_Bader_charge_e": 0.89, "cell's_moment_μB": 0, "atoms_within_3.6_Å_of_the_guest_xyz": "H -0.30 0.35 -1.42; N -0.01 -0.45 1.79; H -0.21 -2.54 0.38; H -2.66 0.14 0.73; Si -0.10 -2.16 1.83; H 2.48 1.71 0.65; N 2.70 -0.82 -1.29; H 0.92 3.03 -0.84; Si 0.02 0.42 3.27; H 0.05 2.46 -2.25; H 2.97 -0.26 1.52; H 0.74 2.56 2.19; H -0.11 -2.14 -2.85; H -2.83 -0.73 -2.07"}, "cell 4": {"from_its_crystal_eV": 0.24, "film's_bonds_changed": {"broken": {"Si–C": 1}}, "neighbours_Å": "C 2.14, C 2.25, Si 2.26, Si 2.47", "guest's_Bader_charge_e": 0.48, "cell's_moment_μB": 0, "highest_filled_level": {"over_the_film's_valence_edge_eV": 0.35, "share_on_the_guest": 0.16}, "atoms_within_3.6_Å_of_the_guest_xyz": "C 1.09 0.44 -1.79; H 0.62 -1.71 1.21; C 1.58 -1.18 1.09; Si -1.57 1.60 0.24; Si 2.30 -0.46 -0.77; Si 0.93 2.29 -1.64; N 1.83 1.58 1.79; C -0.56 3.00 -0.69; H -2.69 0.43 -1.60; Si 2.08 0.02 2.53; C -3.10 0.88 -0.69; H -2.04 2.15 1.55; H 0.32 -3.22 -1.35; H 1.35 2.27 2.35"}}}, "+1": {"mean_from_its_crystal_eV": {"r²SCAN": 2.28, "r²SCAN+rVV10": 2.17, "PBEsol": 2.28}, "mean_from_the_free_atom_eV": {"r²SCAN": 0.8, "r²SCAN+rVV10": 0.49, "PBEsol": 0.7, "HSE06": 0.98, "DD-PBE0": 0.9}, "r²SCAN_lowest_sites": {"cell 1": {"from_its_crystal_eV": 2.29, "charge_correction_in_that_eV": 0.3, "film's_bonds_changed": "none", "neighbours_Å": "N 2.14, N 2.23, N 2.27", "guest's_Bader_charge_e": 0.63, "cell's_moment_μB": 1.0, "guest's_Hirshfeld_moment_μB": 0.58, "highest_filled_level": {"over_the_film's_valence_edge_eV": 0.29, "share_on_the_guest": 0.48}, "lowest_empty_level": {"over_the_film's_valence_edge_eV": 1.92, "share_on_the_guest": 0.45}, "atoms_within_3.6_Å_of_the_guest_xyz": "N -1.21 -1.77 -0.04; N 1.90 -1.09 0.44; N 1.08 -0.17 -1.99; H -1.79 -1.67 0.80; H 2.50 -0.29 0.62; H -1.72 0.00 2.14; Si 1.90 -1.60 -1.25; H -1.40 2.51 -0.37; H -1.58 0.99 -2.25; H 0.70 2.65 1.62; Si -2.27 -1.84 -1.49; Si -0.29 -3.30 0.16; Si -0.12 -0.57 -3.28; H -3.05 -0.60 -1.57; N -1.08 -1.95 -2.76; Si 2.09 -2.31 1.72; H 1.66 3.05 -0.91; Si 2.07 1.29 -2.64"}, "cell 2": {"from_its_crystal_eV": 2.31, "charge_correction_in_that_eV": 0.28, "film's_bonds_changed": {"broken": {"Si–C": 1}, "made": {"Si–N": 1}}, "neighbours_Å": "C 2.07, Si 2.86", "guest's_Bader_charge_e": 0.54, "cell's_moment_μB": 1.0, "guest's_Hirshfeld_moment_μB": 0.46, "atoms_within_3.6_Å_of_the_guest_xyz": "C -1.45 1.39 0.46; H -0.01 -1.59 1.60; H 1.10 2.10 0.77; H 1.47 1.49 -1.39; N 0.16 -1.07 -2.36; N -2.14 -1.38 -0.51; Si -0.25 2.33 1.39; Si -0.97 -2.21 -1.54; C -0.86 -1.56 2.31; H 2.25 -0.43 1.91; H 2.49 -1.63 -0.87; Si -2.37 -1.61 1.22; Si -2.22 1.86 -1.14; Si -0.09 0.58 -3.10; C 1.42 1.55 -2.49; N -1.61 1.22 -2.66; N -0.23 1.64 3.00; N -0.33 -3.39 -0.40; N 2.02 -0.22 2.88; Si -3.17 1.10 1.11; Si -0.54 -0.08 3.52"}, "cell 3": {"from_its_crystal_eV": 2.69, "charge_correction_in_that_eV": 0.32, "film's_bonds_changed": "none", "neighbours_Å": "N 2.05, N 2.47", "guest's_Bader_charge_e": 0.64, "cell's_moment_μB": 1.0, "guest's_Hirshfeld_moment_μB": 0.58, "highest_filled_level": {"over_the_film's_valence_edge_eV": -0.02, "share_on_the_guest": 0.5}, "lowest_empty_level": {"over_the_film's_valence_edge_eV": 1.44, "share_on_the_guest": 0.49}, "atoms_within_3.6_Å_of_the_guest_xyz": "N 1.78 -0.54 -0.84; N -0.94 -0.16 2.27; H -1.74 0.20 1.75; H -1.06 -2.19 0.79; H 1.59 2.00 1.10; H 2.10 0.03 1.97; Si 1.85 0.42 -2.33; Si -1.00 -1.92 2.26; H -0.98 -1.83 -2.39; N 1.95 1.98 -1.79; H 0.01 3.29 -0.39; C 2.79 -0.77 1.68; H -0.83 2.71 -1.81; Si 2.25 -2.27 -1.12; Si 3.40 -0.38 -0.01; N 0.59 0.03 -3.44"}, "cell 4": {"from_its_crystal_eV": 1.83, "charge_correction_in_that_eV": 0.29, "film's_bonds_changed": {"broken": {"Si–C": 1}}, "neighbours_Å": "C 2.13, N 2.17, Si 2.27", "guest's_Bader_charge_e": 0.47, "cell's_moment_μB": 1.0, "guest's_Hirshfeld_moment_μB": 0.02, "lowest_empty_level": {"over_the_film's_valence_edge_eV": 0.5, "share_on_the_guest": 0.04}, "atoms_within_3.6_Å_of_the_guest_xyz": "C 1.39 -1.60 0.24; N 1.62 1.11 0.92; H 0.46 -2.18 0.29; Si -1.79 1.25 -0.64; Si 1.98 -0.44 1.73; H 1.26 1.85 1.51; Si 2.07 -0.94 -1.58; C 1.02 0.08 -2.74; H -2.36 1.90 0.58; C -0.75 2.59 -1.60; Si 2.72 1.76 -0.37; Si 0.73 1.94 -2.54; C 3.41 0.19 -0.94"}}}, "+2": {"mean_from_its_crystal_eV": {"r²SCAN": 3.24, "r²SCAN+rVV10": 3.1, "PBEsol": 2.94}, "mean_from_the_free_atom_eV": {"r²SCAN": 1.77, "r²SCAN+rVV10": 1.42, "PBEsol": 1.36, "HSE06": 1.69, "DD-PBE0": 1.58}, "r²SCAN_lowest_sites": {"cell 1": {"from_its_crystal_eV": 3.41, "charge_correction_in_that_eV": 1.2, "film's_bonds_changed": "none", "neighbours_Å": "N 1.99, N 2.06, N 2.12, N 2.46", "guest's_Bader_charge_e": 1.17, "cell's_moment_μB": 0, "atoms_within_3.6_Å_of_the_guest_xyz": "N 0.81 -1.06 1.48; N 1.37 0.89 -1.26; N -1.91 -0.88 -0.21; H -0.24 1.53 1.79; N 1.25 -1.74 -1.21; H -2.55 -0.23 0.25; Si 0.98 -2.51 0.31; H 1.83 1.76 -1.00; H 0.93 2.49 0.80; Si -2.01 -0.25 -1.95; H -1.69 2.08 -0.97; Si 2.55 -0.51 -1.18; N -0.49 -0.40 -2.80; C 0.44 2.40 1.77; Si 0.57 0.99 -2.89; Si 2.45 -0.54 2.04; C -2.42 1.54 -1.58; Si -2.07 -2.44 0.85; Si -0.14 -1.67 2.89; Si 0.38 -1.93 -2.75; C 3.42 -0.63 0.44; C -0.61 -3.48 0.28; H -2.38 -0.74 2.56"}, "cell 2": {"from_its_crystal_eV": 3.18, "charge_correction_in_that_eV": 1.19, "film's_bonds_changed": {"broken": {"Si–C": 1}, "made": {"Si–N": 1}}, "neighbours_Å": "C 1.95, N 2.11, N 2.16", "guest's_Bader_charge_e": 1.0, "cell's_moment_μB": 0, "lowest_empty_level": {"over_the_film's_valence_edge_eV": 1.57, "share_on_the_guest": 0.32}, "atoms_within_3.6_Å_of_the_guest_xyz": "C -0.98 1.44 0.87; N 0.61 -1.01 -1.75; N -1.66 -1.38 -0.05; Si -0.54 -2.29 -1.10; H 0.48 -1.57 2.04; H 1.93 1.54 -0.94; Si -1.80 1.94 -0.72; Si 0.38 0.67 -2.68; N -1.15 1.27 -2.21; H 1.61 2.02 1.18; Si 0.28 2.31 1.81; Si -1.90 -1.62 1.69; C -0.37 -1.55 2.74; C 1.89 1.59 -2.03; Si -2.71 1.12 1.56; Si -3.20 -0.72 -0.72; N 0.13 -3.40 0.06; C -3.40 1.09 -0.22"}, "cell 3": {"from_its_crystal_eV": 3.01, "charge_correction_in_that_eV": 0.97, "film's_bonds_changed": {"broken": {"Si–H": 1}, "made": {"Si–N": 1}}, "neighbours_Å": "H 1.49, H 1.79, N 1.96", "guest's_Bader_charge_e": 0.91, "cell's_moment_μB": 0, "atoms_within_3.6_Å_of_the_guest_xyz": "H 0.60 -1.25 0.54; H -1.57 0.22 0.83; N -0.05 1.67 -1.03; H 0.37 1.09 -1.78; H 0.97 0.96 2.27; Si -1.51 1.24 1.94; H 2.37 1.48 -0.37; C 0.09 0.69 2.86; H 0.05 -0.40 2.93; H -2.97 0.14 -0.26; N 0.89 -0.45 -2.87; Si 1.46 2.62 -0.67; H 2.23 -1.48 1.86; N -1.41 -1.82 -2.33; H 1.99 -2.49 -0.82; H 0.47 -3.25 -0.42; N -1.39 2.80 1.19; Si 0.31 -2.10 -2.64; Si -1.42 2.36 -2.02; H 1.90 -0.33 -2.86; C 1.15 -3.04 -1.25; H -3.15 -1.23 1.17"}, "cell 4": {"from_its_crystal_eV": 3.38, "charge_correction_in_that_eV": 1.2, "film's_bonds_changed": "none", "neighbours_Å": "H 1.77, N 2.06, N 2.10, N 2.13", "guest's_Bader_charge_e": 1.13, "cell's_moment_μB": 0, "lowest_empty_level": {"over_the_film's_valence_edge_eV": 1.73, "share_on_the_guest": 0.25}, "atoms_within_3.6_Å_of_the_guest_xyz": "H 0.39 1.61 0.63; N 1.46 -1.37 -0.45; N -1.79 -0.71 -0.82; N -0.81 -1.08 1.65; H -1.71 1.78 -0.63; H 2.28 -1.15 0.11; H 0.79 1.34 -2.06; Si -1.71 -2.05 0.42; Si 1.09 1.51 2.08; H 2.63 0.08 0.96; Si 0.87 -1.46 2.27; C 2.10 -0.01 1.91; Si -2.75 0.78 -0.21; Si 1.82 -0.93 -2.12; C 1.79 0.93 -2.22; Si -1.41 -1.14 -2.60; H 2.48 1.41 -1.52; Si -1.66 0.14 2.79; Si 1.06 -3.07 0.03; N -0.66 -3.27 -0.15; C 0.41 -1.79 -2.90; C -0.17 1.19 3.32; C -2.98 1.06 1.72"}}}}, "doubts": ["Some of these results are doubtful; see the notes after them."], "notes_on_the_results": {"doubts": ["No lower charge than the stablest was tried.", "At charge +2 in cell 4, the film ends 0.07 eV lower in r²SCAN once the guest is taken out again, and that gain isn't counted."]}, "run_times": ["the guest's starting places, by geometry alone, 4 runs: 11 to 12 s each on 4 vCPUs (AMD EPYC).", "relaxations with a learned potential, and not DFT, 24 runs (141 atoms): 7 to 31 s each on one shared H100.", "relaxations at each charge, in r²SCAN at the searches' cutoff, in our DFT code, 4 runs (141 atoms): 1,024 to 1,105 s each on 8 vCPUs (AMD EPYC).", "single points in r²SCAN, then r²SCAN+rVV10, then PBEsol, with the search for lower states, in our DFT code, 16 runs (140 to 141 atoms): 51 to 220 s each on 8 vCPUs (AMD EPYC).", "single points in HSE06, then DD-PBE0, with the search for lower states, in our DFT code, 16 runs (140 to 141 atoms): 12 to 31 s each on one H200.", "relaxations of the film with the guest taken out, in r²SCAN at the searches' cutoff, in our DFT code, 4 runs (140 atoms): 281 to 478 s each on 4 vCPUs (AMD EPYC, Intel Xeon).", "single points in r²SCAN, with the search for lower states, in our DFT code, 2 runs (140 atoms): 49 to 87 s each on 8 vCPUs (AMD EPYC).", "the free atom in r²SCAN, in our DFT code (1 atoms): 19 s on 8 vCPUs (AMD EPYC).", "the free atom in r²SCAN+rVV10, in our DFT code (1 atoms): 18 s on 8 vCPUs (AMD EPYC).", "the free atom in PBEsol, in our DFT code (1 atoms): 8 s on 8 vCPUs (AMD EPYC).", "the free atom in HSE06, in our DFT code (1 atoms): 29 s on 8 vCPUs (AMD EPYC).", "the free atom in DD-PBE0, in our DFT code (1 atoms): 28 s on 8 vCPUs (AMD EPYC).", "the guest's own crystal, relaxed in r²SCAN, in our DFT code (2 atoms): 11 s on 8 vCPUs (AMD EPYC).", "the guest's own crystal, relaxed in r²SCAN+rVV10, in our DFT code (2 atoms): 12 s on 8 vCPUs (AMD EPYC).", "the guest's own crystal, relaxed in PBEsol, in our DFT code (2 atoms): 8 s on 8 vCPUs (AMD EPYC)."]}